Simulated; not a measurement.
{"formula": "U2OsAl3", "space_group": "P6_3/mmc", "property": "phonon spectrum", "method": {"name": "harmonic phonons by finite displacements in r²SCAN", "program": "The DFT code for the forces and phonopy 4.13 for the interpolation, with our own scripts for the force constants and sums", "known_error": "In our tests on crystals that r²SCAN makes magnetic metals, the highest optical frequency at Γ, without any longitudinal shift, was typically 4% from the measured one and at worst 19% (12 crystals), but it gave a stable ferromagnet (hcp Co) a large imaginary mode in two programs."}, "notes": ["The force constants are from frozen waves at 4 distinct wavevectors, on a superlattice that is at least 10 Å across.", "The electrons are smeared by 0.15 eV, which weakens any anomaly that comes from the Fermi surface.", "The sums over the modes are given whether or not the crystal survives to each temperature, and leave out anharmonicity, thermal expansion, the electrons' part and the spins' part.", "The k-points can move a metal's low modes far: in our tests a denser mesh raised one by half in one metal, and made a large imaginary one real in another.", "An instability that the Fermi surface causes between the calculated wavevectors could be missed, as could a weak one to a uniform strain.", "The Debye temperature is that of a Debye spectrum with the same mean frequency, and can lie far from the usual one, which rests on the sound waves.", "The dispersion's lines are in the reciprocal axes of the conventional cell, and run from Γ up to the wave that doubles the primitive cell. A point with * is interpolated, which is least sure for the lowest branches, and can make a real mode imaginary.", "The vibrations are calculated without spin–orbit coupling, which can shift them with such heavy atoms.", "The remaining notes are on the crystal's structure and ground state.", "A partly filled 5f shell has several states in r²SCAN, and a calculation can end in one that is up to 0.1 eV per atom above the lowest, with another gap and another ranking of the magnetic orders. In our tests, r²SCAN's volumes for metals with moments on uranium ran from 4% too small to 7% too large.", "DFT can miss strong correlation in the 5f bands of uranium, so the real states at the Fermi level may be quite different.", "r²SCAN can give a metal moments that are too large, or that the real one lacks, and can choose the wrong order."], "caution": "The crystal's structure or ground state is in some doubt; see the notes after the results.", "values": {"has_imaginary_modes": false, "highest_frequency_cm-1": 427, "optical_frequencies_at_gamma_cm-1": [70, 70, 86, 86, 89, 89, 90, 90, 92, 92, 103, 106, 111, 133, 156, 197, 197, 198, 200, 203, 203, 291, 291, 293, 295, 295, 298, 324, 324, 324, 324, 422, 427], "frequencies_at_zone_boundary_cm-1": {"A": [48, 48, 48, 48, 77, 77, 88, 88, 88, 88, 90, 90, 90, 90, 106, 106, 143, 143, 199, 199, 200, 200, 200, 200, 293, 293, 293, 293, 295, 295, 325, 325, 325, 325, 426, 426], "M": [63, 69, 71, 72, 73, 77, 80, 86, 88, 90, 90, 98, 99, 101, 108, 111, 118, 151, 198, 199, 239, 244, 254, 256, 276, 276, 290, 294, 298, 301, 306, 316, 324, 331, 392, 398], "L": [68, 68, 70, 70, 75, 75, 82, 82, 89, 89, 92, 92, 100, 100, 112, 112, 133, 133, 198, 198, 243, 243, 254, 254, 277, 277, 292, 292, 300, 300, 310, 310, 328, 328, 395, 395]}, "dispersion_cm-1": {"(ζ, 0, 0)": {"ζ = 0": [0, 0, 0, 70, 70, 86, 86, 89, 89, 90, 90, 92, 92, 103, 106, 111, 133, 156, 197, 197, 198, 200, 203, 203, 291, 291, 293, 295, 295, 298, 324, 324, 324, 324, 422, 427], "ζ = 1/4*": [37, 45, 65, 71, 72, 81, 83, 84, 87, 88, 96, 97, 99, 102, 103, 107, 127, 153, 198, 200, 216, 221, 225, 228, 281, 282, 290, 295, 302, 310, 313, 315, 324, 327, 409, 414], "ζ = 1/2": [63, 69, 71, 72, 73, 77, 80, 86, 88, 90, 90, 98, 99, 101, 108, 111, 118, 151, 198, 199, 239, 244, 254, 256, 276, 276, 290, 294, 298, 301, 306, 316, 324, 331, 392, 398]}, "(ζ, ζ, 0)": {"ζ = 0": [0, 0, 0, 70, 70, 86, 86, 89, 89, 90, 90, 92, 92, 103, 106, 111, 133, 156, 197, 197, 198, 200, 203, 203, 291, 291, 293, 295, 295, 298, 324, 324, 324, 324, 422, 427], "ζ = 1/3*": [72, 73, 75, 75, 76, 82, 82, 91, 91, 95, 95, 98, 98, 98, 99, 99, 111, 150, 216, 220, 240, 240, 248, 248, 274, 274, 289, 289, 293, 293, 306, 317, 343, 343, 383, 388], "ζ = 1/2": [63, 69, 71, 72, 73, 77, 80, 86, 88, 90, 90, 98, 99, 101, 108, 111, 118, 151, 198, 199, 239, 244, 254, 256, 276, 276, 290, 294, 298, 301, 306, 316, 324, 331, 392, 398]}, "(0, 0, ζ)": {"ζ = 0": [0, 0, 0, 70, 70, 86, 86, 89, 89, 90, 90, 92, 92, 103, 106, 111, 133, 156, 197, 197, 198, 200, 203, 203, 291, 291, 293, 295, 295, 298, 324, 324, 324, 324, 422, 427], "ζ = 1/4*": [26, 26, 42, 64, 64, 87, 87, 87, 87, 91, 91, 91, 91, 97, 106, 109, 136, 152, 198, 198, 198, 199, 202, 202, 292, 292, 294, 295, 295, 297, 324, 324, 324, 324, 423, 427], "ζ = 1/2": [48, 48, 48, 48, 77, 77, 88, 88, 88, 88, 90, 90, 90, 90, 106, 106, 143, 143, 199, 199, 200, 200, 200, 200, 293, 293, 293, 293, 295, 295, 325, 325, 325, 325, 426, 426]}}, "density_of_states": {"bin_width_cm-1": 25, "percent_of_modes": [0, 1, 10, 25, 9, 4, 1, 2, 7, 6, 2, 13, 10, 5, 0, 3, 3, 0]}, "mean_frequency_cm-1": 189, "mean_frequency_by_element_cm-1": {"U": 87, "Os": 109, "Al": 283}, "debye_temperature_of_the_mean_frequency_K": 362, "widest_gap_cm-1": 41, "branch_groups": [{"branches": 18, "range_cm-1": [0, 156], "kinetic_energy_percent": {"U": 65, "Os": 33}}, {"branches": 6, "range_cm-1": [197, 256], "kinetic_energy_percent": {"Al": 97}}, {"branches": 10, "range_cm-1": [274, 344], "kinetic_energy_percent": {"Al": 98}}, {"branches": 2, "range_cm-1": [383, 427], "kinetic_energy_percent": {"Al": 100}}], "zero_point_energy_meV_per_atom": 35.1, "vibrational_free_energy_meV_per_atom": {"50 K": 34, "100 K": 30, "200 K": 11, "298 K": -18, "600 K": -150, "1000 K": -384}, "vibrational_entropy_J_per_K_mol_atoms": {"50 K": 4.2, "100 K": 11.8, "200 K": 24.3, "298 K": 33.0, "600 K": 49.7, "1000 K": 62.2}, "isochoric_heat_capacity_J_per_K_mol_atoms": {"50 K": 7.8, "100 K": 14.6, "200 K": 20.8, "298 K": 22.9, "600 K": 24.4, "1000 K": 24.7}, "isochoric_specific_heat_at_298_K_J_per_g_K": 0.184, "mean_on_site_force_constant_N_per_m": {"U": 120, "Os": 149, "Al": 134}, "rms_displacement_along_one_axis_at_298_K_Å": {"U": 0.073, "Os": 0.068, "Al": 0.075}, "rms_displacement_along_one_axis_at_0_K_Å": {"U": 0.03, "Os": 0.03, "Al": 0.049}, "rms_displacement_by_axis_at_298_K_Å": {"U": {"c": 0.065, "perpendicular to c": 0.076}, "Os": {"c": 0.055, "perpendicular to c": 0.074}, "Al": {"c": 0.073, "perpendicular to c": 0.075}}}, "structure": {"cell": {"a": 5.438, "c": 8.829}, "sites": [["U", "4f", "1/3", "2/3", 0.0486], ["Os", "2a", 0, 0, 0], ["Al", "6h", 0.8377, 0.6754, 0.25]], "relaxed_in": "r²SCAN", "starting_structure": "a calculated one from the Materials Project"}, "ground_state": {"method": "r²SCAN", "program": "dft", "energy_above_hull_meV_per_atom": 0, "magnetic_order": "ferromagnetic"}, "notes_on_the_results": {"notes": ["The zone's boundary is listed only where a wave doubles the cell. The softest mode there has 76% of its kinetic energy on U and 17% on Os, and moves the atoms mostly perpendicular to c. U moves furthest.", "The forces are those of its calculated ferromagnetic order at 0 K.", "The remaining notes are on the crystal's structure and ground state.", "The ground state's moments on uranium are the spins alone, without the orbital moments that spin–orbit coupling brings. The real moments on uranium, and their order, may be quite different, and in many such metals they vanish."]}, "run_times": {"this_property": ["r²SCAN single point, 23 runs (spin-polarised): from 59 s (12 atoms, 600 k-points) to 30 min (24 atoms, 300 k-points) on 16 vCPUs, summing to 6.1 h.", "phonopy, phonon spectrum and thermal properties from given force constants (12 atoms): 2 s on 4 vCPUs (Intel Xeon).", "phonopy, phonon density of states from given force constants (12 atoms): 1 s on 4 vCPUs (Intel Xeon).", "phonopy, phonon dispersion from given force constants (12 atoms): 1 s on 4 vCPUs (Intel Xeon).", "Together these used 97 vCPU-hours."]}}